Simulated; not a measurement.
{"formula": "NiPdAlF6", "space_group": "C2/c", "property": "refractive index and optical absorption", "method": {"name": "r²SCAN+U by independent particles, moved to HSE06's gap, without excitons, local fields, phonons or spin–orbit coupling", "program": "dft", "known_error": "We have no test on magnets, and in our tests on 54 other crystals with direct gaps over 1.2 eV, it missed the refractive index measured below the gap by 3% on average."}, "notes": ["The onsets share the error of HSE06's gap. In our tests on 44 magnetic insulators of 3d metals, HSE06 missed the measured gap, mostly an edge of absorption, by 0.7 eV on average, and was usually too wide.", "The remaining notes are on the crystal's structure and ground state.", "r²SCAN+U can choose the wrong magnetic order, or give one to a crystal that really has none."], "caution": "Some of these results are doubtful; see the notes after them.", "structure": {"cell": {"a": 5.111, "b": 8.846, "c": 10.291, "beta": 95.31}, "sites": [["Ni", "4e", 0, 0.3721, 0.25], ["Pd", "4a", 0, 0, 0], ["Al", "4e", 0, 0.7072, 0.25], ["F", "8f", 0.1493, 0.4464, 0.8495], ["F", "8f", 0.18, 0.1496, 0.8514], ["F", "8f", 0.2273, 0.2197, 0.3465]], "relaxed_in": "r²SCAN+U (U = 2.4 eV on Ni)", "starting_structure": "a calculated one from the Alexandria database"}, "values": {"refractive_index_at_long_wavelengths": 1.5, "electronic_permittivity": 2.24, "refractive_index_at_589_nm": 1.51, "refractive_index_at_589_nm_by_polarisation": {"at 28° from c": 1.5, "along b": 1.51, "at 23° from a": 1.52}, "birefringence_at_long_wavelengths": 0.021, "birefringence_at_589_nm": 0.023, "abbe_number": 53, "onset_of_direct_absorption_at_1_per_μm_eV": 3.44, "onset_above_band_gap_eV": 0.05, "onset_of_direct_absorption_at_10_per_μm_eV": 5.54, "direct_absorption_at_589_nm_per_μm": 0, "efficiency_of_an_ideal_solar_cell_0.5_μm_thick_by_direct_absorption_percent": 0.5}, "ground_state": {"method": "r²SCAN+U", "program": "dft", "energy_above_hull_meV_per_atom": 158, "magnetic_order": "antiferromagnetic", "kind_of_order_is_decided_in_this_method": false}, "notes_on_the_results": {"notes": ["Every transition is moved up by 2.20 eV, which makes the least direct gap 3.39 eV, as in HSE06. That is also its band gap.", "The transition across r²SCAN+U's least direct gap is forbidden or nearly so: its Kane energy 2|p|²/m is under 0.01 eV. No transition at that point up to 3.0 eV higher has a mean Kane energy of 1 eV.", "Some polarisation reaches 1 per μm at 3.42 eV, and each has done so by 4.01 eV. But they don't all reach it at once until 4.26 eV.", "Up to 10 eV, the mean ε₂, smoothed by 0.1 eV, has peaks of 0.20 at 4.3 eV, 0.45 at 5.6 eV and 0.40 at 7.3 eV.", "The shift exceeds the gap that it corrects, so the strength of the absorption near the edge is uncertain. Where that absorption is strong, the index is uncertain too, even at long wavelengths. In a magnet one shift for all transitions is crude, and those within an ion's own shell, which colour many such crystals, are missing.", "The remaining notes are on the crystal's structure and ground state.", "The crystal's relaxation began in space group P-31c with 18 atoms in the primitive cell, and didn't keep that symmetry.", "The magnetic order is undecided, since the lowest states are too close to rank with confidence.", "The crystal has moments on Pd, which has no U, and in our tests on such compounds the gap in r²SCAN+U was typically a third of HSE06's."]}, "run_times": {"this_property": ["HSE06 single point with band energies (36 atoms, 16 k-points, bands at 4 k-points, spin-polarised): 1.7 min on 16 vCPUs (AMD EPYC).", "r²SCAN+U single point with independent-particle optics (36 atoms, 128 k-points, 304 bands, k·p interpolation between the k-points, spin-polarised): 3.2 min on 16 vCPUs (AMD EPYC).", "r²SCAN+U single point with independent-particle optics (36 atoms, 128 k-points, 1 k-point for the optics, 86 empty bands, spin-polarised): 1.7 min on 16 vCPUs (AMD EPYC).", "Together these used 1.8 vCPU-hours."]}}